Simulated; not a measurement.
{"formula": "CuInSnS4", "space_group": "Imma", "property": "Seebeck coefficient against doping and temperature", "of": {"carriers": "electrons"}, "method": {"name": "Boltzmann equation at a constant relaxation time, on HSE06's bands with spin–orbit coupling, as our own script fitted them to its levels and r²SCAN's", "program": "The DFT code and BoltzTraP2 26.3.1", "known_error": "In our tests on 16 doped crystals with gaps under 1 eV in r²SCAN, it missed 66 measured coefficients by 20 μV/K in the median, and nine in ten by under 70."}, "notes": ["BoltzTraP2 interpolated the bands from 429 k-points that symmetry leaves distinct, and misses further points near the edges by about 2 meV.", "Each mass is that of one parabolic band with as many electrons and the same conductivity or Seebeck coefficient.", "The values without an axis are for grains of all orientations side by side.", "While one sign of carrier conducts, the coefficient depends on how the relaxation time changes with energy, and not on its length. The second set of values has scattering in proportion to the density of states, which in doped crystals missed measurements by more, nearly always falling short, and sometimes had the wrong sign.", "The highest power factor is sought among the dopings of 10¹⁷ to 10²¹ per cm³ that give the coefficient the carriers' own sign, and leave the Fermi level within 0.5 eV of the gap.", "Doping only moves the Fermi level in the static crystal's bands, which is crude at 10²¹ per cm³. Phonon drag and polarons are left out, and whether the crystal can be so doped or so heated isn't calculated.", "The remaining notes are on the crystal's structure and ground state.", "r²SCAN puts Cu's and Ag's filled d levels too high, so such a compound's gap is typically 0.6 to 1.1 eV too narrow, and can close."], "values": {"net_doping_per_cm3": [1e+18, 1e+19, 1e+20, 1e+21], "seebeck_coefficient_microvolt_per_K": {"300 K": [-431, -243, -87, -21], "600 K": [-528, -332, -153, -43], "900 K": [-581, -387, -199, -63]}, "seebeck_coefficient_with_scattering_by_density_of_states_microvolt_per_K": {"300 K": [-326, -163, -57, -8], "600 K": [-458, -267, -108, -16], "900 K": [-521, -326, -148, -25]}, "seebeck_coefficient_by_axis_microvolt_per_K": {"a": {"300 K": [-444, -254, -94, -22], "600 K": [-540, -343, -161, -45], "900 K": [-591, -397, -207, -66]}, "b": {"300 K": [-420, -234, -83, -21], "600 K": [-521, -326, -149, -42], "900 K": [-576, -382, -196, -62]}, "c": {"300 K": [-434, -244, -86, -21], "600 K": [-527, -330, -149, -41], "900 K": [-578, -383, -195, -61]}}, "conductivity_over_relaxation_time_1e18_per_ohm_m_s": {"300 K": [0.07, 0.68, 6.3, 50], "600 K": [0.064, 0.64, 6.1, 50], "900 K": [0.061, 0.61, 5.9, 49]}, "conductivity_over_relaxation_time_by_axis_1e18_per_ohm_m_s": {"a": {"300 K": [0.054, 0.54, 5.4, 50], "600 K": [0.054, 0.54, 5.5, 50], "900 K": [0.055, 0.54, 5.4, 49]}, "b": {"300 K": [0.079, 0.75, 6.4, 49], "600 K": [0.067, 0.66, 6.1, 48], "900 K": [0.062, 0.62, 5.9, 47]}, "c": {"300 K": [0.078, 0.76, 7.0, 52], "600 K": [0.071, 0.7, 6.7, 51], "900 K": [0.067, 0.66, 6.4, 50]}}, "undoped_seebeck_coefficient_microvolt_per_K": {"900 K": -411}, "undoped_seebeck_coefficient_with_scattering_by_density_of_states_microvolt_per_K": {"900 K": -734}, "undoped_seebeck_coefficient_by_axis_microvolt_per_K": {"a": {"900 K": -352}, "b": {"900 K": -408}, "c": {"900 K": -467}}, "undoped_conductivity_over_relaxation_time_1e18_per_ohm_m_s": {"900 K": 0.005}, "undoped_conductivity_over_relaxation_time_by_axis_1e18_per_ohm_m_s": {"a": {"900 K": 0.0047}, "b": {"900 K": 0.0051}, "c": {"900 K": 0.0053}}, "undoped_carriers_of_each_sign_per_cm3": {"900 K": 6.4e+16}, "fermi_level_above_the_conduction_band_bottom_eV": {"300 K": [-0.05, 0.01, 0.12, 0.49], "600 K": [-0.18, -0.05, 0.1, 0.49], "900 K": [-0.32, -0.14, 0.07, 0.48]}, "conductivity_mass_in_electron_masses": {"300 K": [0.4, 0.41, 0.45, 0.56], "600 K": [0.44, 0.44, 0.46, 0.57], "900 K": [0.46, 0.46, 0.48, 0.58]}, "seebeck_mass_in_electron_masses": {"300 K": [0.62, 0.64, 0.66, 0.71], "600 K": [0.66, 0.66, 0.67, 0.72], "900 K": [0.67, 0.67, 0.68, 0.72]}, "highest_power_factor_over_relaxation_time_1e10_W_per_m_K2_s": {"300 K": 5.2, "600 K": 14, "900 K": 26}, "doping_at_that_power_factor_per_cm3": {"300 K": 4e+19, "600 K": 1e+20, "900 K": 2e+20}, "seebeck_coefficient_at_that_power_factor_microvolt_per_K": {"300 K": -141, "600 K": -135, "900 K": -137}, "gap_of_these_bands_eV": 1.32}, "structure": {"cell": {"a": 7.462, "b": 7.426, "c": 10.51}, "sites": [["Cu", "4e", 0, 0.25, 0.6164], ["In", "4a", 0, 0, 0], ["Sn", "4c", 0.25, 0.25, 0.25], ["S", "8h", 0, 0.0054, 0.2512], ["S", "8i", 0.2446, 0.25, 0.0065]], "relaxed_in": "r²SCAN", "starting_structure": "a calculated one from the Materials Project"}, "ground_state": {"method": "r²SCAN", "program": "dft", "energy_above_hull_meV_per_atom": 0, "magnetic_order": "none"}, "notes_on_the_results": {"notes": ["The bands are r²SCAN's, corrected by a fit to HSE06's own levels at 60 k-points. Near the edges the fit misses a point that is left out of it by about 15 meV, on average.", "The bands have a gap of 1.32 eV, against a gap of 0.69 eV in r²SCAN with spin–orbit coupling.", "Within 0.3 eV of their bottom, the conduction bands have minima at Γ (one valley) and at Γ (one valley, 0.02 eV higher).", "The undoped values hang on the gap, and the coefficient above all on the assumption that electrons and holes have the same relaxation time. At 900 K they hold only for a perfect crystal, since a real one's defects can outnumber so few carriers. At 300 and 600 K the gap is too wide for the sums to give them."]}, "run_times": {"this_property": ["r²SCAN+SOC single point with band energies, 11 runs (14 atoms, 72 k-points): from 10 s (bands at 4 k-points) to 48 s (bands at 85 k-points) on 16 vCPUs, summing to 4.7 min.", "Gaussian-process model of a hybrid's correction to the bands, 5 runs: 3 to 4 s each on 4 vCPUs, summing to 18 s.", "HSE06+SOC single point with band energies, 4 runs (14 atoms, 16 k-points, light settings): from 68 s (bands at 12 k-points) to 2.1 min (bands at 18 k-points) on 16 vCPUs (AMD EPYC), summing to 6.3 min.", "BoltzTraP2, band interpolation and Boltzmann transport (14 atoms, 16 bands, 429 irreducible k-points): 14 s on 4 vCPUs (AMD EPYC).", "BoltzTraP2, band interpolation and search for valleys (14 atoms, 16 bands, 429 irreducible k-points): 11 s on 4 vCPUs (AMD EPYC).", "Together these used 3.0 vCPU-hours."]}}